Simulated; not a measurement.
{"formula": "PdPtCuIn", "space_group": "F-43m", "property": "Bader charges", "method": {"name": "r²SCAN, with Bader's analysis of the density", "program": "our DFT code", "known_error": "In our tests on over 100 crystals, our DFT code's and VASP's mean charges of an element differed by 0.01 e in the median, and by about 0.3 e at most, in perchlorates, where our DFT code's match a calculation with all the electrons."}, "notes": ["A Bader charge is not an oxidation state: in a salt it's usually smaller, and in an alloy it also counts how the atoms share the space.", "Our own script averages the atoms' charges, and gives any maximum of the density on a bond between two like atoms of a non-metal or metalloid to those atoms.", "Electrons between the atoms, as in an electride, count as an atom's unless the density has a maximum there.", "The values leave out spin–orbit coupling."], "structure": {"cell": {"a": 6.268}, "sites": [["Pd", "4a", 0, 0, 0], ["Pt", "4b", 0.5, 0.5, 0.5], ["Cu", "4c", 0.25, 0.25, 0.25], ["In", "4d", 0.75, 0.75, 0.75]], "relaxed_in": "r²SCAN", "starting_structure": "a calculated one from the Alexandria database"}, "values": {"mean_charges_e": {"Pd": -0.34, "Pt": -0.83, "Cu": 0.28, "In": 0.89}, "mean_basin_volumes_Å3": {"Pd": 16.5, "Pt": 19.7, "Cu": 11.5, "In": 13.9}}, "ground_state": {"method": "r²SCAN", "program": "our DFT code", "energy_above_hull_meV_per_atom": 36, "magnetic_order": "none"}, "notes_on_the_results": {"notes": ["The remaining notes are on the crystal's structure and ground state.", "The crystal lies 36 meV per atom above another structure of this formula, one from OQMD in space group I-4m2."]}, "run_times": {"this_property": ["Our DFT code, r²SCAN single point with Bader charges (4 atoms, 15×15×15 k-mesh): 18 s on 4 vCPUs (Intel Xeon)."]}}